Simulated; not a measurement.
{"formula": "Na4LiNp3N8", "space_group": "R-3m", "property": "relaxed structure and formation energy", "method": {"name": "r²SCAN", "program": "dft", "known_error": "On compounds of Pa to Cm in our tests, with or without rVV10, it missed over 50 measured formation enthalpies by 0.07 to 0.08 eV per atom and 147 volumes by 2.2% on average. Its competing phases and elements may have used any of our builds."}, "notes": ["A learned potential took the relaxation's first steps, and DFT finished it. No distortion of lower symmetry was looked for, except any that an order of spins or orbitals brings, so the crystal may be unstable against one.", "The values with spin–orbit coupling rest on a further run, with no atom moved and the spins started along c. All the others leave it out. With Pa to Cm we haven't tested the coupling's effect on the formation energy against measurement, and it can differ much between functionals and between programs.", "In our tests the cohesive energies of Th to Cm missed by up to 1 eV per atom.", "A label such as Na1 counts that element's sites, in the structure's order.", "The formation energy is relative to bcc Na, bcc Li, α-Np and N₂ molecules.", "Our list of phases has no other structure of this formula, so none was compared.", "A partly filled 5f shell has several states in r²SCAN, and a calculation can end in one that is up to 0.1 eV per atom above the lowest, with another gap and another ranking of the magnetic orders.", "The moments on neptunium are the spins alone, without the orbital moment, which opposes the spin and is usually as large or larger. The real moments on neptunium, and their order, may be quite different, or they may vanish.", "Neptunium has no stable isotope, so this crystal is radioactive.", "Whether the band gap is direct is left open, since the calculated cell, of 32 atoms, is nearly 8 copies of a smaller one, whose bands it folds together. r²SCAN puts the filled 5f levels of neptunium too high and the empty ones too low, so the real gap may be much wider than r²SCAN's.", "With spin–orbit coupling a gap in r²SCAN is usually too narrow, so it needn't be nearer the real one than the gap without.", "r²SCAN can choose the wrong magnetic order, or give one to a crystal that really has none."], "structure": {"cell": {"a": 6.803, "c": 16.595}, "sites": [["Na", "3a", 0, 0, 0], ["Na", "9e", 0.5, 0, 0], ["Li", "3b", 0, 0, 0.5], ["Np", "9d", 0.5, 0, 0.5], ["N", "6c", 0, 0, 0.2323], ["N", "18h", 0.1475, 0.8525, 0.1057]], "relaxed_in": "r²SCAN", "before_relaxation": {"source": "a calculated one from the Alexandria database", "space_group": "R-3m", "cell": {"a": 6.823, "c": 16.755}, "sites": [["Na", "3a", 0, 0, 0], ["Na", "9e", 0.5, 0, 0], ["Li", "3b", 0, 0, 0.5], ["Np", "9d", 0.5, 0, 0.5], ["N", "6c", 0, 0, 0.2306], ["N", "18h", 0.1473, 0.8527, 0.1063]]}}, "values": {"formation_energy_eV_per_atom": -0.872, "energy_above_hull_meV_per_atom": 78, "cohesive_energy_eV_per_atom": 4.45, "band_gap_eV": 0.91, "density_g_per_cm3": 6.91, "volume_Å3_per_atom": 13.86, "magnetic_order": "antiferromagnetic", "kind_of_order_is_decided_in_this_method": true, "net_moment_μB_per_formula_unit": 0.0, "formation_energy_with_spin_orbit_eV_per_atom": -0.92, "band_gap_with_spin_orbit_eV": 0.56, "dimensions_of_bonding": 3, "is_polar": false, "nearest_neighbours_Å": {"Np–N": 2.12, "Li–N": 2.41, "Na–N": 2.47}, "neighbours": {"Na1": "6 N at 2.47 Å", "Na2": "6 N (2 at 2.58 and 4 at 2.73 Å) [NaN₆ octahedron, angles 80 to 100°]", "Li": "6 N at 2.41 Å", "Np": "6 N (4 at 2.12 and 2 at 2.25 Å), 6 Na at 3.39 Å, 2 Li at 3.40 Å and 4 Np at 3.40 Å [NpN₆ octahedron, angles 77 to 103°]", "N1": "3 Np at 2.25 Å and 3 Na at 2.58 Å", "N2": "2 Np at 2.12 Å (107° apart), 1 Li at 2.41 Å and 3 Na (1 at 2.47 and 2 at 2.73 Å)"}, "shortest_distances_of_other_pairs_Å": {"Na–Li": 3.39, "Na–Na": 3.4}, "lowest_mixture_of_other_formulas": [{"formula": "NaNpN2", "space_group": "C2/m", "share_of_atoms": 0.667, "formation_energy_eV_per_atom": -1.157, "structure_is_from": "OQMD"}, {"formula": "NaN2", "space_group": "P4/mmm", "share_of_atoms": 0.156, "formation_energy_eV_per_atom": -0.142, "structure_is_from": "OQMD"}, {"formula": "Li3NpN3", "space_group": "Pm-3m", "share_of_atoms": 0.146, "formation_energy_eV_per_atom": -1.077, "structure_is_by_analogy": true}, {"formula": "Na", "share_of_atoms": 0.031}], "energy_above_that_mixture_meV_per_atom": 78}, "notes_on_the_results": {"notes": ["The hull is built from a list of measured and predicted phases of these elements, in the same method. Most of those were relaxed by a learned potential and then loosely by DFT, which in a few left the potential's cell as it was. Where a further search of such a phase's structure and magnetic order ended lower and lowers the hull, that result counts.", "Through its 6 N, Na1 shares edges with 6 Na and 6 Np, and corners with 6 Li. Through its 6 N, Na2 shares edges with 6 Na, 2 Li and 4 Np, and corners with 6 Np. Through its 6 N, Li shares edges with 6 Na and 6 Np, and corners with 6 Na. Through its 6 N, Np shares edges with 6 Na, 2 Li and 4 Np, and corners with 6 Na.", "In its magnetic order, a distortion strains the crystal by up to 2.6% and shifts atoms by up to 0.10 Å, which is averaged out in the structure that is given. Before that averaging, 1/3 of Np has 6 N (4 at 2.02 and 2 at 2.39 Å) and 2/3 has 6 N (2 at 2.10, 2 at 2.17 and 2 at 2.23 Å)."]}, "run_times": {"relaxation_and_ground_state": ["The learned potential PET-OMat, first guess at the structure, which DFT may not use (16 atoms): 7 s on 4 vCPUs (AMD EPYC).", "r²SCAN single point, 3 runs (16 atoms): from 29 s to 80 s (both of those: 50 k-points, spin-polarised) on 4 vCPUs (Intel Xeon), summing to 2.5 min.", "r²SCAN single point, 22 runs (spin-polarised): from 11 s (16 atoms, 196 k-points, light settings) to 9.2 min (32 atoms, 108 k-points, light settings) on 16 vCPUs, summing to 48 min.", "r²SCAN relaxation, 5 runs (spin-polarised): from 63 s (16 atoms, 6×6×6 k-mesh, 7 steps) to 5.9 min (32 atoms, 63 k-points, 13 steps) on 16 vCPUs, summing to 21 min.", "r²SCAN single point with band energies, 3 runs (32 atoms, spin-polarised): from 40 s (30 k-points, bands at 10 k-points) to 1.8 min (108 k-points, bands at 78 k-points) on 16 vCPUs (Intel Xeon), summing to 3.8 min.", "r²SCAN+SOC single point with band energies, 2 runs (32 atoms, 30 k-points): 8.2 min (bands at 10 k-points) and 30 min (with a search for the band edges over many further k-points) on 16 vCPUs (Intel Xeon).", "Together these used 30 vCPU-hours."]}}